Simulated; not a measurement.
{"subject": "A step of wet etching: the Si–O bond of Si(CH₂OH)(OH)₂–OSiH₃, attacked in water by H₃PO₄, with 3 further water molecules", "context": "The cluster is a free molecule that stands for one site of a low-k film or a silane's monolayer, with no lattice to hold it. The etchant is met in hot phosphoric acid. Clusters and etchants are crossed systematically, so this needn't be a workable etch, and one step's rate isn't a film's etch rate.", "cluster_smiles": "OC[Si:1](O)(O)[O:2][SiH3]", "etchant_smiles": "[OH:3]P(O)(O)=O", "numbered_atoms": "1 is the centre, 2 leaves it, and 3 or an atom like it attacks. Protons on N, O, S and halogens are free to move, so the names are of the starting forms.", "total_charge": 0, "method": {"search": "A learned potential (OrbMol-v2), with a correction for the solvent that we fitted to DFT, searched at random for the complexes, intermediates and saddles, with protons passing directly or by way of the other molecules. It kept only paths on which the named etchant breaks the named bond, though a water may bind the centre too, and which leave the cluster's other bonds whole. So an attack by another of the molecules, on another bond or on a capping group may be faster. Most of that search ran on a quicker network that we taught to copy the potential, which then refined the lowest. All structures are closed shells, so no path by way of radicals, or of the solid's own electrons and holes, was searched.", "structures_and_vibrations": "B3LYP-D4 in PySCF, in a C-PCM continuum of water with SMD's radii (but at least 2 Å for metals), then converged the lowest candidates, followed each saddle downhill to both its ends by relaxations in short steps, and gave the vibrations, by differences of its forces. Its basis is def2-SVP on H to F, and def2-TZVP on heavier atoms without the main groups' f functions, with diffuse functions on N, chalcogens and halogens. Every structure, vibration and energy here is from DFT or beyond. ", "energies": "Final energies are single points by PySCF, in the def2-TZVPD basis with density fitting, in SMD's continuum of water at 25 °C, with SMD18's radii for Br and I and at least 2 Å for each metal. Elements past Kr have def2's scalar-relativistic core potentials, and there is no other relativity, no spin–orbit coupling and no counterpoise correction. The second continuum is C-PCM, with 1.2 times the van der Waals radii (1.32 Å for H, and at least 2.4 Å for metals) and no surface tensions. The values in a vacuum are on the same structures. There most ions with two or more negative charges don't bind their last electrons, which only the basis holds in. CCSD(T) is a composite estimate of its basis limit in a vacuum, with ωB97M-V's solvation energy added: Hartree–Fock in quadruple zeta, MP2's correlation extrapolated from triple and quadruple zeta (both by PySCF), and Psi4's DLPNO-CCSD(T) less its local MP2 in triple zeta, with its normal cut-offs, but for a tight one on pairs and looser ones on triples. The bases are jun-cc-pV(n+d)Z for H, B to F and Al to Cl, cc-pwCVnZ for the d block, and aug-cc-pwCVnZ less its highest diffuse shell for the heavier p block, with core potentials from Cu on. The d block's outer cores and the heavier p block's d shells are correlated, and other cores are frozen. On 14 small reactions of ours, the local approximation was 0.014 eV (0.6% of their mean size) from canonical CCSD(T) on average, and at most 0.04 eV (3%), and bound every complex a little too weakly.", "charges_and_bond_orders": "Charges, Wiberg's bond orders (both in intrinsic atomic orbitals) and frontier levels are ωB97M-V's in SMD. Atoms are numbered by their lines in that point's own structure, and angles are in degrees.", "free_energies": "A free energy adds to each method's energy the zero-point and thermal terms of a rigid rotor and harmonic oscillator, with Grimme's free-rotor entropy for soft modes, at 1 mol/L. Each state is the lowest arrangement that was found for it, with no symmetry number or entropy of conformers, so values are for one bond. Changes of conformer and of hydrogen bonds, the moves of protons away from an intermediate's centre or within the reactants' and products' complexes, and a metal's uptake of water are all taken to be fast.", "barriers_and_rates": "The barrier is the largest rise in free energy along the path, from the separate reactants, their complex, or any intermediate that is reached before that rise's top. B3LYP-D4, with estimated thermal terms, judges which minima off the path are so reached. But where such a minimum seemed deep enough to raise the barrier, and its way in lay within about 30 kJ/mol of that top, ωB97M-V at 25 °C settles it for all methods. Every method's barrier is along the path that is lowest by ωB97M-V, which needn't be its own lowest. Rates are Eyring's, with no tunnelling or recrossing. The continuum is that of pure water at 25 °C at every temperature, which is a rough stand-in for a hot or concentrated bath, and its own entropy is counted in the energy. Bringing molecules together costs a gas's entropy here, so a barrier from the separate reactants probably grows too fast with temperature, by roughly 15 kJ/mol in 100 K, and these rates give no reliable activation energy."}, "known_errors": "These calculations missed their check against measurements, in every method. On 31 measured rates of molecules in water, ωB97M-V's barriers are 13 kJ/mol (17%) off on average, which is over a hundredfold in rate. It orders 49 of 53 clearly different pairs of molecules' rates rightly, but its differences are about as far off as the measured ones are large. Against 19 etch rates of Si, Ge and their compounds, each taken as one site's barrier, it's 27 kJ/mol (30%) off, and orders only 16 of 21 clear pairs rightly, so it doesn't predict selectivities. Its 22 activation energies are 30 kJ/mol (51%) too low on average. No molecule tested an oxidation, fluoride's attack on Si, or any bond of Si or Ge but Si–O, and nothing tested HfO₂, ZrO₂, a low-k film or any III–V compound but AlN. For Si–O bonds, ωB97M-V's barriers are 13 kJ/mol (19%) too high on average for four methylsiloxanes with H₃O⁺ and OH⁻, but 30 (30%) too low against six etch rates of silica. In our own tests, three new searches in place of the one, with an earlier and less thorough way of following them up, moved 102 barriers by 4 kJ/mol (6%) on average, 13 of them by over 10, and by at most 26. Converging and vibrating the structures again in a triple-zeta basis on every atom moved 21 smaller cases' barriers by 1.2 kJ/mol (1.4%) on average, and by at most 4. The forces leave out the grid's response. Adding it, on a finer grid, moved 34 structures' free energies by 0.3 kJ/mol on average (0.4% of a typical barrier), and by at most 3.", "separate_reactants": {"about": "The zero of every level is the cluster alone at 1 mol/L, and the etchant together with its waters at 1 mol/L, each in the continuum.", "cluster": {"centre": "Si3", "centre's_charge": 1.86, "centre's_neighbours": [{"atoms": "Si3–O6", "group": "O(Si), which leaves", "length_ang": 1.628, "bond_order": 0.73, "charge": -1.02, "hydrogen_bonds_accepted": 0}, {"atoms": "Si3–C2", "group": "CH₂(O)", "length_ang": 1.866, "bond_order": 0.75, "charge": -0.48, "angle_from_the_leaving_atom": 111}, {"atoms": "Si3–O4", "group": "OH", "length_ang": 1.646, "bond_order": 0.75, "charge": -0.91, "hydrogen_bonds_accepted": 0, "angle_from_the_leaving_atom": 104}, {"atoms": "Si3–O5", "group": "OH", "length_ang": 1.64, "bond_order": 0.77, "charge": -0.91, "hydrogen_bonds_accepted": 0, "angle_from_the_leaving_atom": 111}], "highest_filled_eV": -10.591, "lowest_empty_eV": 0.742}, "etchant_with_its_waters": {"molecules": "H₃PO₄ + 3 H₂O", "highest_filled_eV": -11.023, "imaginary_modes_counted_as_real_per_cm": ["14i"]}}, "mechanism": "associative: the centre takes a new group, and the bond breaks afterwards", "lowest_path_found": [{"point": "the reactants' complex", "molecules": "Si₂CH₈O₄ + H₃PO₄ + 3 H₂O", "free_energy_at_25_C_kJ_per_mol": {"ωB97M-V": 10.9, "PBE0-D3(BJ)": 0.9, "r²SCAN-D4": -1.8, "LC-ωPBE-D3(BJ)": 10.5, "ωB97M-V in C-PCM": 6.1}, "energy_without_thermal_terms_by_ωB97M-V_kJ_per_mol": -62.9, "centre": "Si3", "centre's_charge": 1.82, "centre's_neighbours": [{"atoms": "Si3–O6", "group": "O(Si), which leaves", "length_ang": 1.633, "bond_order": 0.72, "charge": -1.01, "hydrogen_bonds_accepted": 0}, {"atoms": "Si3–C2", "group": "CH₂(O)", "length_ang": 1.874, "bond_order": 0.77, "charge": -0.48, "angle_from_the_leaving_atom": 109}, {"atoms": "Si3–O4", "group": "OH", "length_ang": 1.641, "bond_order": 0.74, "charge": -0.9, "hydrogen_bonds_accepted": 1, "angle_from_the_leaving_atom": 109}, {"atoms": "Si3–O5", "group": "OH", "length_ang": 1.637, "bond_order": 0.77, "charge": -0.9, "hydrogen_bonds_accepted": 0, "angle_from_the_leaving_atom": 112}]}, {"point": "saddle 1", "what": "Between the two ends of its descents, Si3–O12 forms.", "unstable_mode_per_cm": "76i", "that_mode_mostly_changes": ["Si3–O12"], "free_energy_at_25_C_kJ_per_mol": {"ωB97M-V": 50.9, "PBE0-D3(BJ)": 43.7, "r²SCAN-D4": 38.7, "LC-ωPBE-D3(BJ)": 49.1, "ωB97M-V in C-PCM": 55.2}, "energy_without_thermal_terms_by_ωB97M-V_kJ_per_mol": -27.7, "note": "By ωB97M-V, with the thermal terms, it lies under a neighbouring minimum, and so is no barrier from that side.", "centre": "Si3", "centre's_charge": 1.76, "centre's_neighbours": [{"atoms": "Si3–O6", "group": "O(Si), which leaves", "length_ang": 1.697, "bond_order": 0.61, "charge": -1.03, "hydrogen_bonds_accepted": 0}, {"atoms": "Si3–C2", "group": "CH₂(O)", "length_ang": 1.892, "bond_order": 0.76, "charge": -0.47, "angle_from_the_leaving_atom": 95}, {"atoms": "Si3–O4", "group": "OH", "length_ang": 1.662, "bond_order": 0.74, "charge": -0.89, "hydrogen_bonds_accepted": 0, "angle_from_the_leaving_atom": 96}, {"atoms": "Si3–O5", "group": "OH", "length_ang": 1.695, "bond_order": 0.65, "charge": -0.84, "hydrogen_bonds_accepted": 2, "angle_from_the_leaving_atom": 96}, {"atoms": "Si3–O12", "group": "O(P)", "length_ang": 2.099, "bond_order": 0.3, "charge": -1.0, "hydrogen_bonds_accepted": 1, "angle_from_the_leaving_atom": 179}], "other_imaginary_modes_counted_as_real_per_cm": ["20i"]}, {"point": "intermediate 1", "what": "an adduct", "molecules": "Si₂CH₁₀PO₈⁻ + H₃O⁺ + 2 H₂O", "free_energy_at_25_C_kJ_per_mol": {"ωB97M-V": 51.3, "PBE0-D3(BJ)": 42.0, "r²SCAN-D4": 36.6, "LC-ωPBE-D3(BJ)": 48.0, "ωB97M-V in C-PCM": 49.0}, "energy_without_thermal_terms_by_ωB97M-V_kJ_per_mol": -34.1, "centre": "Si3", "centre's_charge": 1.75, "centre's_neighbours": [{"atoms": "Si3–O6", "group": "O(Si), which leaves", "length_ang": 1.737, "bond_order": 0.57, "charge": -1.03, "hydrogen_bonds_accepted": 0}, {"atoms": "Si3–C2", "group": "CH₂(O)", "length_ang": 1.901, "bond_order": 0.74, "charge": -0.47, "angle_from_the_leaving_atom": 93}, {"atoms": "Si3–O4", "group": "OH", "length_ang": 1.689, "bond_order": 0.69, "charge": -0.86, "hydrogen_bonds_accepted": 1, "angle_from_the_leaving_atom": 94}, {"atoms": "Si3–O5", "group": "OH", "length_ang": 1.708, "bond_order": 0.64, "charge": -0.84, "hydrogen_bonds_accepted": 2, "angle_from_the_leaving_atom": 91}, {"atoms": "Si3–O12", "group": "O(P)", "length_ang": 1.856, "bond_order": 0.44, "charge": -0.98, "hydrogen_bonds_accepted": 0, "angle_from_the_leaving_atom": 178}]}, {"point": "saddle 2", "what": "Between the two ends of its descents, H31 moves from O15 to O6.", "unstable_mode_per_cm": "359i", "that_mode_mostly_changes": ["O6–H31", "O15–H31"], "free_energy_at_25_C_kJ_per_mol": {"ωB97M-V": 64.2, "PBE0-D3(BJ)": 58.2, "r²SCAN-D4": 50.8, "LC-ωPBE-D3(BJ)": 62.7, "ωB97M-V in C-PCM": 61.6}, "energy_without_thermal_terms_by_ωB97M-V_kJ_per_mol": -12.3, "centre": "Si3", "centre's_charge": 1.74, "centre's_neighbours": [{"atoms": "Si3–O6", "group": "O(Si), which leaves", "length_ang": 1.83, "bond_order": 0.45, "charge": -0.94, "hydrogen_bonds_accepted": 1}, {"atoms": "Si3–C2", "group": "CH₂(O)", "length_ang": 1.908, "bond_order": 0.74, "charge": -0.47, "angle_from_the_leaving_atom": 93}, {"atoms": "Si3–O4", "group": "OH", "length_ang": 1.667, "bond_order": 0.72, "charge": -0.9, "hydrogen_bonds_accepted": 0, "angle_from_the_leaving_atom": 88}, {"atoms": "Si3–O5", "group": "OH", "length_ang": 1.665, "bond_order": 0.74, "charge": -0.91, "hydrogen_bonds_accepted": 0, "angle_from_the_leaving_atom": 88}, {"atoms": "Si3–O12", "group": "O(P)", "length_ang": 1.892, "bond_order": 0.43, "charge": -0.99, "hydrogen_bonds_accepted": 0, "angle_from_the_leaving_atom": 176}], "other_changing_bonds": [{"atoms": "O6–H31", "length_ang": 1.279, "bond_order": 0.35}, {"atoms": "O15–H31", "length_ang": 1.149, "bond_order": 0.48}]}, {"point": "intermediate 2", "what": "an adduct", "molecules": "Si₂CH₁₁PO₈ + 3 H₂O", "free_energy_at_25_C_kJ_per_mol": {"ωB97M-V": 58.3, "PBE0-D3(BJ)": 56.3, "r²SCAN-D4": 51.8, "LC-ωPBE-D3(BJ)": 59.2, "ωB97M-V in C-PCM": 49.7}, "energy_without_thermal_terms_by_ωB97M-V_kJ_per_mol": -22.8, "centre": "Si3", "centre's_charge": 1.75, "centre's_neighbours": [{"atoms": "Si3–O6", "group": "OH(Si), which leaves", "length_ang": 1.95, "bond_order": 0.34, "charge": -0.85, "hydrogen_bonds_accepted": 0}, {"atoms": "Si3–C2", "group": "CH₂(O)", "length_ang": 1.901, "bond_order": 0.75, "charge": -0.47, "angle_from_the_leaving_atom": 90}, {"atoms": "Si3–O4", "group": "OH", "length_ang": 1.661, "bond_order": 0.72, "charge": -0.89, "hydrogen_bonds_accepted": 0, "angle_from_the_leaving_atom": 84}, {"atoms": "Si3–O5", "group": "OH", "length_ang": 1.659, "bond_order": 0.75, "charge": -0.91, "hydrogen_bonds_accepted": 0, "angle_from_the_leaving_atom": 86}, {"atoms": "Si3–O12", "group": "O(P)", "length_ang": 1.811, "bond_order": 0.5, "charge": -0.98, "hydrogen_bonds_accepted": 0, "angle_from_the_leaving_atom": 175}]}, {"point": "saddle 3", "what": "Between the two ends of its descents, Si3–O6 breaks.", "unstable_mode_per_cm": "67i", "that_mode_mostly_changes": ["Si3–O6"], "free_energy_at_25_C_kJ_per_mol": {"ωB97M-V": 60.6, "PBE0-D3(BJ)": 59.7, "r²SCAN-D4": 55.6, "LC-ωPBE-D3(BJ)": 63.6, "ωB97M-V in C-PCM": 53.2}, "energy_without_thermal_terms_by_ωB97M-V_kJ_per_mol": -14.5, "centre": "Si3", "centre's_charge": 1.77, "centre's_neighbours": [{"atoms": "Si3–O6", "group": "OH(Si), which leaves", "length_ang": 2.285, "bond_order": 0.19, "charge": -0.87, "hydrogen_bonds_accepted": 0}, {"atoms": "Si3–C2", "group": "CH₂(O)", "length_ang": 1.889, "bond_order": 0.77, "charge": -0.47, "angle_from_the_leaving_atom": 85}, {"atoms": "Si3–O4", "group": "OH", "length_ang": 1.648, "bond_order": 0.74, "charge": -0.89, "hydrogen_bonds_accepted": 0, "angle_from_the_leaving_atom": 79}, {"atoms": "Si3–O5", "group": "OH", "length_ang": 1.646, "bond_order": 0.76, "charge": -0.9, "hydrogen_bonds_accepted": 0, "angle_from_the_leaving_atom": 83}, {"atoms": "Si3–O12", "group": "O(P)", "length_ang": 1.725, "bond_order": 0.57, "charge": -0.97, "hydrogen_bonds_accepted": 0, "angle_from_the_leaving_atom": 176}]}, {"point": "the products' complex", "molecules": "SiCH₇PO₇ + SiH₄O + 3 H₂O", "free_energy_at_25_C_kJ_per_mol": {"ωB97M-V": 29.8, "PBE0-D3(BJ)": 18.2, "r²SCAN-D4": 17.7, "LC-ωPBE-D3(BJ)": 26.4, "ωB97M-V in C-PCM": 21.8}, "energy_without_thermal_terms_by_ωB97M-V_kJ_per_mol": -34.9, "centre": "Si3", "centre's_charge": 1.83, "centre's_neighbours": [{"atoms": "Si3–O6", "group": "OH(Si), which leaves", "length_ang": 3.494, "bond_order": 0, "charge": -0.9, "hydrogen_bonds_accepted": 1}, {"atoms": "Si3–C2", "group": "CH₂(O)", "length_ang": 1.867, "bond_order": 0.79, "charge": -0.48}, {"atoms": "Si3–O4", "group": "OH", "length_ang": 1.63, "bond_order": 0.79, "charge": -0.89, "hydrogen_bonds_accepted": 0}, {"atoms": "Si3–O5", "group": "OH", "length_ang": 1.646, "bond_order": 0.73, "charge": -0.88, "hydrogen_bonds_accepted": 1}, {"atoms": "Si3–O12", "group": "O(P)", "length_ang": 1.645, "bond_order": 0.68, "charge": -0.97, "hydrogen_bonds_accepted": 0}], "imaginary_modes_counted_as_real_per_cm": ["8i"]}], "barrier": {"at_25_C_kJ_per_mol": {"ωB97M-V": 64.2, "PBE0-D3(BJ)": 59.7, "r²SCAN-D4": 57.3, "LC-ωPBE-D3(BJ)": 63.6, "ωB97M-V in C-PCM": 61.6}, "range_over_the_methods_kJ_per_mol": 6.9, "that_range_as_percent_of_ωB97M-V's_barrier": 11, "by_ωB97M-V_it_runs": "from the separate reactants to saddle 2", "its_parts_by_ωB97M-V_kJ_per_mol": {"energy_in_a_vacuum": -105.4, "the_continuum": 93.1, "zero_point_energy": 10.7, "thermal_enthalpy": -8.4, "minus_T_times_entropy": 74.3}, "the_same_rise_by_the_structures'_B3LYP-D4_kJ_per_mol": 65.4}, "rates": [{"celsius": 25, "barrier_by_ωB97M-V_kJ_per_mol": 64.2, "log10_of_the_rate_per_second_with_1_mol_per_L_of_etchant": {"ωB97M-V": 1.5, "PBE0-D3(BJ)": 2.3, "r²SCAN-D4": 2.8, "LC-ωPBE-D3(BJ)": 1.6, "ωB97M-V in C-PCM": 2.0}, "log10_of_the_dilute_rate_constant_from_the_separate_reactants_by_ωB97M-V_L_per_mol_s": 1.5}, {"celsius": 80, "barrier_by_ωB97M-V_kJ_per_mol": 77.5, "log10_of_the_rate_per_second_with_1_mol_per_L_of_etchant": {"ωB97M-V": 1.4, "PBE0-D3(BJ)": 2.2, "r²SCAN-D4": 2.8, "LC-ωPBE-D3(BJ)": 1.6, "ωB97M-V in C-PCM": 1.8}}, {"celsius": 160, "barrier_by_ωB97M-V_kJ_per_mol": 96.7, "log10_of_the_rate_per_second_with_1_mol_per_L_of_etchant": {"ωB97M-V": 1.3, "PBE0-D3(BJ)": 2.0, "r²SCAN-D4": 2.7, "LC-ωPBE-D3(BJ)": 1.5, "ωB97M-V in C-PCM": 1.6}}], "another_path": {"mechanism": "associative: the centre takes a new group, and the bond breaks afterwards", "points": ["the reactants' complex", {"point": "saddle 4", "what": "Between the two ends of its descents, Si3–O8 forms, H19 moves from O15 to O4 and H30 moves from O14 to O15.", "unstable_mode_per_cm": "120i", "that_mode_mostly_changes": ["Si3–O8"], "free_energy_at_25_C_kJ_per_mol": {"ωB97M-V": 73.0, "PBE0-D3(BJ)": 67.4, "r²SCAN-D4": 62.4, "LC-ωPBE-D3(BJ)": 71.7, "ωB97M-V in C-PCM": 82.5}, "energy_without_thermal_terms_by_ωB97M-V_kJ_per_mol": -9.5, "centre": "Si3", "centre's_charge": 1.76, "centre's_neighbours": [{"atoms": "Si3–O6", "group": "O(Si), which leaves", "length_ang": 1.635, "bond_order": 0.74, "charge": -1.0, "hydrogen_bonds_accepted": 0}, {"atoms": "Si3–C2", "group": "CH₂(O)", "length_ang": 1.885, "bond_order": 0.78, "charge": -0.46, "angle_from_the_leaving_atom": 120}, {"atoms": "Si3–O4", "group": "OH", "length_ang": 1.721, "bond_order": 0.61, "charge": -0.85, "hydrogen_bonds_accepted": 1, "angle_from_the_leaving_atom": 99}, {"atoms": "Si3–O5", "group": "OH", "length_ang": 1.668, "bond_order": 0.71, "charge": -0.86, "hydrogen_bonds_accepted": 1, "angle_from_the_leaving_atom": 115}, {"atoms": "Si3–O8", "group": "O(P)", "length_ang": 2.284, "bond_order": 0.21, "charge": -1.01, "hydrogen_bonds_accepted": 1, "angle_from_the_leaving_atom": 83}], "other_changing_bonds": [{"atoms": "O4–H19", "length_ang": 1.494, "bond_order": 0.2}, {"atoms": "O14–H30", "length_ang": 1.414, "bond_order": 0.26}, {"atoms": "O15–H19", "length_ang": 1.041, "bond_order": 0.62}, {"atoms": "O15–H30", "length_ang": 1.072, "bond_order": 0.57}]}, {"point": "intermediate 3", "what": "an adduct", "molecules": "Si₂CH₁₁PO₈ + 3 H₂O", "free_energy_at_25_C_kJ_per_mol": {"ωB97M-V": 42.8, "PBE0-D3(BJ)": 41.0, "r²SCAN-D4": 38.4, "LC-ωPBE-D3(BJ)": 41.8, "ωB97M-V in C-PCM": 42.6}, "energy_without_thermal_terms_by_ωB97M-V_kJ_per_mol": -36.8, "centre": "Si3", "centre's_charge": 1.75, "centre's_neighbours": [{"atoms": "Si3–O6", "group": "O(Si), which leaves", "length_ang": 1.646, "bond_order": 0.71, "charge": -1.01, "hydrogen_bonds_accepted": 0}, {"atoms": "Si3–C2", "group": "CH₂(O)", "length_ang": 1.889, "bond_order": 0.77, "charge": -0.46, "angle_from_the_leaving_atom": 119}, {"atoms": "Si3–O4", "group": "OH₂", "length_ang": 1.988, "bond_order": 0.35, "charge": -0.71, "hydrogen_bonds_accepted": 0, "angle_from_the_leaving_atom": 85}, {"atoms": "Si3–O5", "group": "OH", "length_ang": 1.669, "bond_order": 0.71, "charge": -0.86, "hydrogen_bonds_accepted": 1, "angle_from_the_leaving_atom": 117}, {"atoms": "Si3–O8", "group": "O(P)", "length_ang": 1.778, "bond_order": 0.51, "charge": -0.98, "hydrogen_bonds_accepted": 0, "angle_from_the_leaving_atom": 95}]}, {"point": "saddle 5", "what": "Between the two ends of its descents, Si3–O6 breaks, H24 moves from O8 to O6, H30 moves from O5 to O14, H31 moves from O14 to O15 and H32 moves from O15 to O11.", "unstable_mode_per_cm": "495i", "that_mode_mostly_changes": ["O8–H24", "O6–H24"], "free_energy_at_25_C_kJ_per_mol": {"ωB97M-V": 79.2, "PBE0-D3(BJ)": 64.6, "r²SCAN-D4": 58.5, "LC-ωPBE-D3(BJ)": 71.0, "ωB97M-V in C-PCM": 78.9}, "energy_without_thermal_terms_by_ωB97M-V_kJ_per_mol": 11.3, "centre": "Si3", "centre's_charge": 1.76, "centre's_neighbours": [{"atoms": "Si3–O6", "group": "OH(Si), which leaves", "length_ang": 1.992, "bond_order": 0.35, "charge": -0.9, "hydrogen_bonds_accepted": 1}, {"atoms": "Si3–C2", "group": "CH₂(O)", "length_ang": 1.889, "bond_order": 0.76, "charge": -0.47, "angle_from_the_leaving_atom": 89}, {"atoms": "Si3–O4", "group": "OH", "length_ang": 1.665, "bond_order": 0.74, "charge": -0.88, "hydrogen_bonds_accepted": 0, "angle_from_the_leaving_atom": 83}, {"atoms": "Si3–O5", "group": "OH", "length_ang": 1.76, "bond_order": 0.56, "charge": -0.84, "hydrogen_bonds_accepted": 1, "angle_from_the_leaving_atom": 176}, {"atoms": "Si3–O12", "group": "O(P)", "length_ang": 1.672, "bond_order": 0.66, "charge": -0.98, "hydrogen_bonds_accepted": 0, "angle_from_the_leaving_atom": 88}], "other_changing_bonds": [{"atoms": "O5–H30", "length_ang": 1.408, "bond_order": 0.25}, {"atoms": "O6–H24", "length_ang": 1.155, "bond_order": 0.46}, {"atoms": "O8–H24", "length_ang": 1.261, "bond_order": 0.36}, {"atoms": "O14–H30", "length_ang": 1.07, "bond_order": 0.58}, {"atoms": "O14–H31", "length_ang": 1.056, "bond_order": 0.6}, {"atoms": "O15–H31", "length_ang": 1.453, "bond_order": 0.23}]}, "the products' complex"], "barrier_at_25_C_kJ_per_mol": {"ωB97M-V": 79.2, "PBE0-D3(BJ)": 67.4, "r²SCAN-D4": 64.1, "LC-ωPBE-D3(BJ)": 71.7, "ωB97M-V in C-PCM": 82.5}}, "net_reaction": {"about": "That bond's reaction with the neutral reagent, between separate molecules in the continuum with no explicit water, each at 1 mol/L but for water, which is pure. Against eight measured equilibria, ωB97M-V's net reactions are 28 kJ/mol (109%) too favourable for the four in which HF replaces a borate's OH, and 6 (47%) off on average for the rest.", "smiles": "O=P(O)(O)O + OC[Si](O)(O)O[SiH3] >> O=P(O)(O)O[Si](O)(O)CO + O[SiH3]", "free_energy_at_25_C_kJ_per_mol": {"ωB97M-V": -0.2, "PBE0-D3(BJ)": -3.6, "r²SCAN-D4": -2.8, "LC-ωPBE-D3(BJ)": -1.9, "CCSD(T)": 0.5, "ωB97M-V in C-PCM": -0.4}, "energy_without_thermal_terms_by_ωB97M-V_kJ_per_mol": -8.4}, "other_saddles_or_held_points": {"about": "These are the structures' own B3LYP-D4 energies, with no thermal terms, above the reactants' complex. None is on the paths above.", "list": [{"between": ["intermediate 3", "intermediate 1"], "is_a_saddle": true, "energy_kJ_per_mol": 56.9, "changing_bonds_ang": ["O–H 1.58", "O–H 1.15", "O–H 1.28"]}, {"between": ["the products' complex", "intermediate 1"], "is_a_saddle": true, "energy_kJ_per_mol": 70.7, "changing_bonds_ang": ["Si–O 1.95", "O–H 1.20", "O–H 1.22"]}]}, "starts_in_the_search": 10388, "series": ["Si(OH)₂R–OSiH₃, in which what changes is the group R on the centre", "Si(CH₂OH)(OH)₂–OSiH₃ with each etchant"], "structures_ang": {"the separate cluster": ["O 1.748 0.799 -0.724", "C 0.901 -0.192 -1.325", "Si -0.795 -0.080 -0.555", "O -1.547 1.357 -0.837", "O -1.642 -1.340 -1.175", "O -0.704 -0.168 1.068", "Si 0.204 -0.033 2.435", "H 2.637 0.722 -1.101", "H 0.828 -0.044 -2.419", "H 1.306 -1.209 -1.166", "H -1.741 1.604 -1.755", "H -2.590 -1.424 -0.987", "H -0.616 -0.513 3.571", "H 1.427 -0.863 2.316", "H 0.584 1.383 2.655"], "the reactants' complex": ["O 1.398 0.594 1.324", "C 1.389 -0.731 1.894", "Si -0.030 -1.820 1.333", "O -0.218 -1.859 -0.297", "O 0.345 -3.326 1.855", "O -1.413 -1.274 2.010", "Si -3.017 -0.927 1.882", "O 1.089 0.018 -3.367", "P 0.714 0.910 -2.138", "O 0.656 2.338 -2.772", "O 1.936 0.855 -1.155", "O -0.560 0.507 -1.454", "O 0.013 4.059 -0.943", "O -0.847 2.060 0.791", "O 1.293 -2.445 -2.557", "H 0.533 1.055 1.427", "H 1.394 -0.661 2.996", "H 2.342 -1.200 1.603", "H -0.453 -0.994 -0.737", "H -0.287 -4.053 1.746", "H -3.244 0.448 2.388", "H -3.790 -1.891 2.700", "H -3.448 -1.013 0.466", "H 1.204 -0.965 -3.115", "H 0.421 3.066 -2.091", "H 1.718 0.731 -0.159", "H -0.299 3.466 -0.216", "H 0.787 4.520 -0.585", "H -1.721 2.137 1.201", "H -0.956 1.471 0.007", "H 2.211 -2.687 -2.355", "H 0.839 -2.391 -1.683"], "saddle 1": ["O 0.305 -1.418 -2.127", "C -0.429 -1.809 -0.952", "Si -0.802 -0.514 0.375", "O -2.076 0.545 0.243", "O 0.451 -0.127 1.449", "O -1.589 -1.598 1.415", "Si -3.101 -1.878 1.969", "O 2.538 1.436 -1.607", "P 1.309 1.846 -0.842", "O 0.854 3.252 -1.392", "O 1.636 2.097 0.697", "O 0.154 0.854 -0.898", "O 2.877 -1.437 0.918", "O 2.818 -1.089 -1.620", "O -1.437 4.028 -0.356", "H 0.218 -0.443 -2.171", "H -1.399 -2.241 -1.258", "H 0.128 -2.622 -0.459", "H -1.887 1.321 -0.305", "H 0.270 -0.419 2.357", "H -4.074 -2.014 0.853", "H -3.083 -3.147 2.738", "H -3.566 -0.789 2.866", "H 2.786 -0.052 -1.658", "H -0.020 3.571 -1.004", "H 1.279 1.336 1.231", "H 2.899 -1.304 -0.618", "H 2.786 -2.359 1.206", "H 1.864 -1.358 -1.871", "H -2.189 3.696 -0.873", "H -1.552 3.637 0.526", "H 2.031 -1.000 1.170"], "intermediate 1": ["O 0.032 -1.525 -2.010", "C -0.680 -1.617 -0.757", "Si -0.740 -0.095 0.382", "O -1.923 1.100 0.223", "O 0.560 0.197 1.450", "O -1.617 -0.952 1.611", "Si -2.685 -2.118 1.982", "O 2.497 1.342 -1.888", "P 1.367 1.856 -1.047", "O 0.828 3.190 -1.678", "O 1.847 2.235 0.422", "O 0.210 0.867 -0.891", "O 2.825 -1.323 0.866", "O 2.572 -1.217 -1.677", "O -1.515 3.636 -0.659", "H -0.108 -0.627 -2.358", "H -1.717 -1.939 -0.963", "H -0.209 -2.437 -0.193", "H -2.678 0.969 0.814", "H 0.353 -0.050 2.365", "H -2.092 -3.472 1.809", "H -3.104 -1.970 3.400", "H -3.900 -2.039 1.125", "H 2.624 -0.199 -1.823", "H -0.076 3.462 -1.289", "H 1.492 1.561 1.066", "H 2.717 -1.336 -0.663", "H 2.711 -2.204 1.253", "H 1.583 -1.439 -1.835", "H -1.497 4.221 0.115", "H -1.707 2.730 -0.300", "H 2.034 -0.806 1.149"], "saddle 2": ["O -0.129 0.394 -2.065", "C -1.252 0.406 -1.150", "Si -0.813 0.545 0.701", "O -1.853 1.415 1.672", "O 0.548 -0.199 1.305", "O -1.757 -0.964 1.128", "Si -3.173 -1.125 1.981", "O 2.617 1.605 0.469", "P 1.549 2.446 -0.156", "O 1.502 2.338 -1.728", "O 1.896 3.967 0.134", "O 0.139 2.146 0.371", "O 1.120 -1.963 -1.458", "O 3.357 -0.851 -0.502", "O -0.646 -2.906 0.188", "H 0.353 -0.460 -1.950", "H -1.858 1.287 -1.416", "H -1.873 -0.480 -1.352", "H -1.665 2.363 1.719", "H 1.379 0.305 1.224", "H -3.007 -0.733 3.399", "H -4.265 -0.337 1.364", "H -3.518 -2.567 1.916", "H 4.037 -0.744 -1.184", "H 0.867 1.577 -1.989", "H 1.277 4.614 -0.249", "H 1.361 -2.561 -2.182", "H 1.978 -1.600 -1.094", "H 3.136 0.066 -0.206", "H 0.086 -2.578 -0.442", "H -1.183 -2.003 0.654", "H -0.207 -3.404 0.899"], "intermediate 2": ["O -0.110 0.379 -2.068", "C -1.234 0.365 -1.158", "Si -0.774 0.609 0.670", "O -1.865 1.392 1.647", "O 0.525 -0.206 1.303", "O -1.807 -0.974 1.148", "Si -3.209 -1.089 2.075", "O 2.619 1.624 0.493", "P 1.562 2.450 -0.160", "O 1.516 2.321 -1.727", "O 1.873 3.976 0.125", "O 0.140 2.141 0.358", "O 1.203 -1.920 -1.531", "O 3.430 -0.820 -0.469", "O -0.720 -3.008 0.072", "H 0.393 -0.468 -1.956", "H -1.885 1.206 -1.448", "H -1.810 -0.557 -1.327", "H -1.731 2.347 1.740", "H 1.376 0.266 1.248", "H -2.944 -0.667 3.465", "H -4.284 -0.282 1.464", "H -3.569 -2.525 2.041", "H 4.134 -0.698 -1.124", "H 0.877 1.559 -1.986", "H 1.259 4.612 -0.283", "H 1.467 -2.468 -2.286", "H 2.050 -1.566 -1.141", "H 3.189 0.091 -0.174", "H 0.025 -2.666 -0.487", "H -1.392 -1.834 0.750", "H -0.306 -3.590 0.728"], "saddle 3": ["O 0.119 0.297 -2.078", "C -1.059 0.350 -1.242", "Si -0.673 0.752 0.563", "O -1.898 1.428 1.433", "O 0.485 -0.105 1.359", "O -1.940 -1.093 1.022", "Si -3.278 -1.190 2.006", "O 2.829 2.053 0.471", "P 1.652 2.619 -0.233", "O 1.610 2.332 -1.775", "O 1.704 4.197 -0.096", "O 0.274 2.176 0.334", "O 1.501 -1.849 -1.245", "O 3.455 -0.615 0.161", "O -0.681 -3.091 -0.087", "H 0.645 -0.514 -1.846", "H -1.684 1.172 -1.628", "H -1.633 -0.578 -1.366", "H -1.803 2.371 1.637", "H 0.227 -0.977 1.687", "H -2.945 -0.717 3.369", "H -4.382 -0.378 1.448", "H -3.690 -2.614 2.063", "H 4.311 -0.637 -0.292", "H 1.029 1.510 -1.996", "H 0.990 4.679 -0.550", "H 1.932 -2.376 -1.934", "H 2.239 -1.432 -0.721", "H 3.245 0.345 0.265", "H -1.151 -3.517 -0.821", "H -1.549 -1.916 0.589", "H 0.121 -2.681 -0.495"], "the products' complex": ["O -0.552 -2.474 0.594", "C 0.703 -2.159 -0.025", "Si 1.375 -0.432 0.211", "O 1.987 -0.327 1.717", "O 2.495 -0.085 -0.944", "O -1.177 -0.766 2.575", "Si -0.455 -0.320 3.998", "O -2.085 1.044 0.888", "P -1.222 1.237 -0.308", "O -1.709 0.491 -1.591", "O -1.097 2.733 -0.700", "O 0.251 0.744 -0.033", "O -2.432 -1.921 -1.224", "O 1.669 1.034 -3.364", "O 0.330 3.281 -2.720", "H -0.711 -1.928 1.402", "H 0.586 -2.322 -1.110", "H 1.482 -2.869 0.309", "H 2.303 0.518 2.073", "H 3.352 -0.538 -0.944", "H 0.485 -1.400 4.370", "H 0.259 0.972 3.855", "H -1.475 -0.176 5.069", "H -1.586 -0.059 1.998", "H -2.031 -0.484 -1.457", "H 0.997 3.954 -2.515", "H -1.808 -2.195 -0.496", "H -3.321 -1.970 -0.838", "H 1.064 0.390 -3.764", "H 1.985 0.604 -2.539", "H 0.841 2.462 -2.968", "H -0.503 2.965 -1.521"], "saddle 4": ["O 0.250 2.130 0.848", "C -0.970 1.446 0.553", "Si -0.928 0.000 -0.654", "O -2.417 -0.660 -0.096", "O 0.067 -1.308 -0.370", "O -1.323 0.236 -2.223", "Si -0.681 0.853 -3.613", "O 1.049 0.941 -1.304", "P 2.459 0.383 -1.469", "O 3.225 0.507 -0.069", "O 3.330 0.978 -2.517", "O 2.314 -1.189 -1.743", "O 1.670 0.290 2.167", "O -0.049 -1.637 3.013", "O -2.423 -1.510 2.290", "H 0.804 2.014 0.043", "H -1.724 2.156 0.162", "H -1.378 1.063 1.502", "H -2.474 -1.168 1.308", "H -0.372 -2.098 -0.021", "H -0.349 2.289 -3.476", "H 0.500 0.085 -4.062", "H -1.748 0.713 -4.636", "H -2.931 -1.202 -0.714", "H 2.676 0.337 0.743", "H 1.508 -1.517 -1.264", "H 1.137 1.064 1.836", "H 2.165 0.618 2.934", "H 0.333 -2.478 2.714", "H -1.395 -1.542 2.592", "H 0.562 -0.928 2.673", "H -2.887 -0.867 2.855"], "intermediate 3": ["O 0.225 2.195 1.033", "C -0.929 1.456 0.604", "Si -0.640 0.136 -0.716", "O -2.443 -0.504 -0.178", "O -0.016 -1.368 -0.349", "O -1.298 0.330 -2.212", "Si -0.784 0.816 -3.702", "O 0.965 0.748 -1.178", "P 2.426 0.260 -1.377", "O 3.216 0.590 -0.051", "O 3.133 0.843 -2.537", "O 2.341 -1.323 -1.497", "O 1.831 0.388 2.189", "O 0.111 -1.630 3.058", "O -2.441 -1.660 2.131", "H 0.773 2.390 0.255", "H -1.703 2.148 0.224", "H -1.350 0.988 1.506", "H -2.510 -0.966 0.728", "H -0.617 -2.078 -0.081", "H -0.318 2.222 -3.667", "H 0.311 -0.056 -4.189", "H -1.945 0.704 -4.615", "H -2.921 -1.040 -0.832", "H 2.727 0.441 0.817", "H 1.519 -1.656 -1.046", "H 1.235 1.139 1.921", "H 2.336 0.708 2.953", "H 0.537 -2.467 2.818", "H -1.509 -1.620 2.476", "H 0.720 -0.930 2.722", "H -2.983 -1.205 2.793"], "saddle 5": ["O -0.692 -2.723 0.792", "C 0.541 -2.248 0.224", "Si 0.888 -0.395 0.350", "O 1.940 0.245 1.470", "O 2.029 -0.355 -0.991", "O -0.397 -0.285 1.868", "Si -0.011 0.002 3.472", "O -2.254 0.789 0.790", "P -1.643 1.098 -0.582", "O -2.347 0.214 -1.684", "O -1.667 2.523 -1.030", "O -0.144 0.594 -0.518", "O -2.610 -2.302 -1.081", "O 2.052 1.446 -2.691", "O 0.647 3.411 -2.016", "H -0.927 -2.110 1.512", "H 0.525 -2.508 -0.846", "H 1.396 -2.795 0.665", "H 2.831 0.448 1.150", "H 2.900 -0.759 -0.865", "H 0.975 -0.998 3.929", "H 0.481 1.380 3.690", "H -1.277 -0.173 4.227", "H -1.362 0.205 1.463", "H -2.466 -0.766 -1.439", "H 1.087 3.921 -1.318", "H -1.955 -2.502 -0.360", "H -3.480 -2.490 -0.697", "H 1.677 1.090 -3.515", "H 2.035 0.669 -1.956", "H 1.451 2.260 -2.388", "H -0.224 3.111 -1.626"]}, "run_times": ["search by a learned potential (OrbMol-v2) plus a model of solvation (32 atoms): 752 s on 32 vCPUs (AMD EPYC).", "convergence of saddles, with the descents to their ends, by B3LYP-D4 in C-PCM water, in PySCF, 8 runs (32 atoms): 534 to 1,448 s each on 16 vCPUs (AMD EPYC, Intel Xeon).", "relaxation of the lowest candidates by B3LYP-D4 in C-PCM water, in PySCF, 6 runs (32 atoms): 163 to 805 s each on 16 vCPUs (AMD EPYC, Intel Xeon).", "vibrations by B3LYP-D4 in C-PCM water, in PySCF, 11 runs (32 atoms): 838 to 1,245 s each on 32 vCPUs (AMD EPYC, Intel Xeon).", "def2-TZVPD single points in PySCF, in four functionals in SMD water, and in ωB97M-V also in C-PCM and a vacuum, 14 runs (32 atoms): 860 to 1,480 s each on 8 vCPUs (AMD EPYC, Intel Xeon).", "search by a learned potential (OrbMol-v2) plus a model of solvation, 4 runs (15 to 17 atoms): 148 to 428 s each on 16 vCPUs (AMD EPYC, Intel Xeon).", "relaxation of the lowest candidates by B3LYP-D4 in C-PCM water, in PySCF, 5 runs (6 to 17 atoms): 17 to 276 s each on 4 vCPUs (AMD EPYC, Intel Xeon).", "vibrations by B3LYP-D4 in C-PCM water, in PySCF, 4 runs (15 to 17 atoms): 212 to 297 s each on 16 vCPUs (AMD EPYC).", "def2-TZVPD single points in PySCF, in four functionals in SMD water, and in ωB97M-V also in C-PCM and a vacuum, 6 runs (6 to 17 atoms): 39 to 422 s each on 4 vCPUs (AMD EPYC, Intel Xeon).", "search by a learned potential (OrbMol-v2) plus a model of solvation, 2 runs (6 to 8 atoms): 18 to 161 s each on 4 vCPUs (AMD EPYC).", "vibrations by B3LYP-D4 in C-PCM water, in PySCF, 2 runs (6 to 8 atoms): 21 to 79 s each on 4 vCPUs (AMD EPYC).", "relaxation of the lowest candidates by B3LYP-D4 in C-PCM water, in PySCF (17 atoms): 230 s on 8 vCPUs (Intel Xeon)."]}